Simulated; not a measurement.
{"formula": "Co2Ni5Pt2", "space_group": "C2/m", "property": "Bader charges", "method": {"name": "r²SCAN, with Bader's analysis of the density", "program": "our DFT code", "known_error": "In our tests on over 100 crystals, our DFT code's and VASP's mean charges of an element differed by 0.01 e in the median, and by about 0.3 e at most, in perchlorates, where our DFT code's match a calculation with all the electrons."}, "notes": ["Sites are numbered by element in the order of the structure's list, and are given only where an element's atoms differ by 0.05 e or more.", "A Bader charge is not an oxidation state: in a salt it's usually smaller, and in an alloy it also counts how the atoms share the space.", "Our own script averages the atoms' charges, and gives any maximum of the density on a bond between two like atoms of a non-metal or metalloid to those atoms.", "Electrons between the atoms, as in an electride, count as an atom's unless the density has a maximum there.", "The values leave out spin–orbit coupling.", "The remaining notes are on the crystal's structure and ground state.", "r²SCAN puts the magnetic metals Cr, Fe and Co too low in energy beside many of their compounds, so one that has been made can seem unstable, most of all where that element is among its competing phases.", "r²SCAN can give a metal moments that are too large, or that the real one lacks, and can choose the wrong order."], "structure": {"cell": {"a": 10.781, "b": 3.634, "c": 5.721, "beta": 108.23}, "sites": [["Co", "4i", 0.4412, 0, 0.6697], ["Ni", "2a", 0, 0, 0], ["Ni", "4i", 0.2172, 0, 0.3287], ["Ni", "4i", 0.3376, 0, 0.9912], ["Pt", "4i", 0.1146, 0, 0.6749]], "relaxed_in": "r²SCAN", "starting_structure": "a calculated one from the Alexandria database"}, "values": {"mean_charges_e": {"Co": 0.42, "Ni": 0.11, "Pt": -0.7}, "charges_of_unlike_sites_e": {"Ni1": 0.05, "Ni2": 0.12, "Ni3": 0.13}, "mean_basin_volumes_Å3": {"Co": 10.1, "Ni": 10.6, "Pt": 16.6}}, "ground_state": {"method": "r²SCAN", "program": "our DFT code", "energy_above_hull_meV_per_atom": 33, "magnetic_order": "ferromagnetic"}, "run_times": {"this_property": ["Our DFT code, r²SCAN single point with Bader charges (9 atoms, 972 k-points, spin-polarised): 2.3 min on 16 vCPUs (Intel Xeon)."]}}